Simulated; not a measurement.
{"formula": "FeRhS4", "space_group": "P2_1/c", "property": "Bader charges", "method": {"name": "r²SCAN, with Bader's analysis of the density", "program": "our DFT code", "known_error": "In our tests on over 100 crystals, our DFT code's and VASP's mean charges of an element differed by 0.01 e in the median, and by about 0.3 e at most, in perchlorates, where our DFT code's match a calculation with all the electrons."}, "notes": ["Sites are numbered by element in the order of the structure's list, and are given only where an element's atoms differ by 0.05 e or more.", "A Bader charge is not an oxidation state: in a salt it's usually smaller, and in an alloy it also counts how the atoms share the space.", "Our own script averages the atoms' charges, and gives any maximum of the density on a bond between two like atoms of a non-metal or metalloid to those atoms.", "Electrons between the atoms, as in an electride, count as an atom's unless the density has a maximum there.", "The remaining notes are on the crystal's structure and ground state.", "Without a U, r²SCAN can turn an insulating sulfide or selenide with moments into a metal, as r²SCAN did GaV₄S₈ in our tests, though most such metals had no gap in HSE06 either."], "caution": "The crystal's structure or ground state is in some doubt; see the notes after the results.", "values": {"mean_charges_e": {"Fe": 0.8, "Rh": 0.53, "S": -0.33}, "charges_of_unlike_sites_e": {"S1": -0.36, "S2": -0.3}, "mean_basin_volumes_Å3": {"Fe": 9.4, "Rh": 13.8, "S": 15.7}}, "structure": {"cell": {"a": 5.564, "b": 5.561, "c": 5.561, "beta": 90.39}, "sites": [["Fe", "2a", 0, 0, 0], ["Rh", "2d", 0.5, 0, 0.5], ["S", "4e", 0.1039, 0.1208, 0.6214], ["S", "4e", 0.3747, 0.6078, 0.6072]], "relaxed_in": "r²SCAN", "starting_structure": "a calculated one, made by putting other elements into a structure from the Materials Project or the Crystallography Open Database and relaxing it with the learned potential PET-OMat"}, "ground_state": {"method": "r²SCAN", "program": "our DFT code", "energy_above_hull_meV_per_atom": 64, "magnetic_order": "ferromagnetic"}, "notes_on_the_results": {"notes": ["The remaining notes are on the crystal's structure and ground state.", "DFT often gives a metal weak moments that the real one lacks, so this one's may not be real."]}, "run_times": {"this_property": ["Our DFT code, r²SCAN single point with Bader charges (12 atoms, 500 k-points, spin-polarised): 59 s on 16 vCPUs (AMD EPYC)."]}}